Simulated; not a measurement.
{"formula": "Ti2GeC", "space_group": "P6_3/mmc", "property": "the thermal expansion, the Grüneisen parameter, and the volume and bulk modulus when warm", "method": {"name": "quasi-harmonic phonons, starting from the crystal as relaxed in r²SCAN", "program": "The DFT code; the learned potential PET-OMAD; the learned potential PET-MAD; the learned potential PET-OMat", "settings": {"functional": "r2SCAN", "axes": false}, "run_in": "r²SCAN", "by_quantity": ["bulk modulus: r²SCAN, Reuss's bound at 300 K", "Grüneisen parameter: r²SCAN, quasi-harmonic to first order, at 300 K", "heat capacity: r²SCAN, quasi-harmonic to first order, at constant pressure, with the electrons' part, if any, at 300 K", "linear thermal expansion: r²SCAN, quasi-harmonic to first order, at 300 K; a mean over directions", "mean linear thermal expansion: r²SCAN, quasi-harmonic to first order; a mean over directions"], "in_general": "Phonons at a few wavevectors are calculated with the crystal pulled and pushed, after relaxing it in the chosen functional. Grüneisen's relation gives the expansion, at the volume of 0 K. Further anharmonicity and magnetic disorder are left out. For 50 simple crystals at 300 K, PBEsol and r²SCAN were typically 5–10% off measurement, and one time in ten a quarter off (Adachi, 2009; Corruccini and Gniewek, 1961; others). The DFT code gives the forces and stresses. Our own scripts take the compliance and the phonons by finite differences, and sum over the modes. Learned potentials, on structures that they relaxed, usually guide the choice of wavevectors and swelling.", "caveats": ["Learned potentials only chose its wavevectors and screened its stability.", "This first-order formula was chosen here over the full quasi-harmonic one because it matched measured expansions better, and this crystal may have been among those compared."]}, "caution": "Some of these results are doubtful; see the notes after them.", "values": {"mean_linear_thermal_expansion_at_300_K_by_r²SCAN_in_10⁻⁶/K": 8.1, "mean_linear_thermal_expansion_from_300_to_1000_K_by_r²SCAN_in_10⁻⁶/K": 9.3, "mean_Grüneisen_parameter_at_300_K_by_r²SCAN": 1.58, "thermal_pressure_coefficient_at_300_K_by_r²SCAN_in_MPa/K": 3.96, "Reuss_bulk_modulus_at_300_K_by_r²SCAN_in_GPa": "159.3 (and 165.7 at 0 K without vibrations)", "heat_capacity_at_constant_pressure_at_300_K_by_r²SCAN_in_J/(K·mol_of_atoms)": 20.4, "volume_at_300_K_with_vibrations_by_r²SCAN_in_Å³_per_atom": "13.44 (and 13.30 without them)", "mean_linear_thermal_expansion_at_300_K_in_the_full_quasi-harmonic_approximation_by_r²SCAN_in_10⁻⁶/K": 8.4, "share_of_the_positive_part_of_the_expansion_at_300_K_that_modes_with_a_negative_Grüneisen_parameter_cancel_by_r²SCAN_in_%": 0}, "structure": {"cell": {"a": 3.084, "c": 12.912}, "sites": [["Ti", "4f", "1/3", "2/3", 0.5893], ["Ge", "2c", "1/3", "2/3", 0.25], ["C", "2a", 0, 0, 0]], "relaxed_in": "r²SCAN", "starting_structure": "a calculated one from the Materials Project"}, "notes_on_the_results": {"notes": ["Thermal expansion, quasi-harmonic to first order, in the DFT code with r²SCAN. The phonons are frozen waves at 2 special wavevectors, in supercells of up to 32 atoms, with the crystal pulled and pushed by up to 0.8%. The wavevectors were chosen by the learned potentials PET-OMAD and PET-MAD, which give 7.9 and 5.4 × 10⁻⁶/K for the mean coefficient, on structures that the potentials relaxed and DFT didn't. To judge by them, this set may miss the mean coefficient by 0.4 × 10⁻⁶/K.", "At 300 K the mean linear coefficient is 8.1 × 10⁻⁶/K. The mean coefficient is 6.9 at 200 K, 8.8 at 400 K, 9.2 at 500 K, 9.5 at 700 K, 9.8 at 1000 K and 10.0 at 1300 K, and averages 9.3 from 300 to 1000 K. The modes and the stiffness are kept as at 0 K, so a real crystal's coefficient usually rises further when hot. At 100 K these wavevectors give 4.0, which may be far off, since they stand poorly for the lowest modes.", "At 300 K the coefficient is the mean Grüneisen parameter, 1.58, times the heat capacity, 2.51 J/(K cm³), over three times the bulk modulus, 162.0 GPa by Reuss's bound, all at the volume that zero-point motion gives at 0 K. The first two multiply to the thermal pressure coefficient, by which the pressure rises at fixed volume: 3.96 MPa/K. The full quasi-harmonic approximation, which lets the crystal soften as it swells and here, as a simplification, takes each frequency as a straight line in the strain, gives 8.4 × 10⁻⁶/K, which is no surer.", "The lowest third of the modes, at 146 cm⁻¹ on average and with 69% of their kinetic energy on Ge, have a Grüneisen parameter of 1.87, and add 3.8 × 10⁻⁶/K to the mean coefficient. For the middle third (280 cm⁻¹, 92% on Ti) those are 1.50 and 2.7, and for the highest (549 cm⁻¹, 71% on C) 1.22 and 1.5. In our test, a finer set of wavevectors typically moved such a parameter by under 0.1, but by up to 0.4, and a frequency by up to 6%. The electrons add 0.1 × 10⁻⁶/K to the mean coefficient. No mode at these wavevectors has a negative Grüneisen parameter.", "Zero-point motion changes the static crystal's volume by +0.60%, and warming to 300 K by a further +0.45%, which makes 13.44 Å³ per atom. That takes the bulk modulus from the static crystal's 165.7 GPa to 159.3. The heat capacity at 300 K is 20.2 J/(K·mol of atoms) at constant volume, and 20.4 at constant pressure. Of each, 0.3 is the electrons'.", "The calculated modes' frequencies follow, in cm⁻¹ at the volume of 0 K, with each one's Grüneisen parameter under an even pressure in brackets. At q = (1/4, 0, 0), which stands for 50.0% of the zone: 81 (2.11), 90 (1.31), 91 (2.46), 125 (2.08), 145 (1.49), 173 (1.13), 182 (1.52), 183 (1.72), 211 (1.92), 236 (1.40), 240 (1.61), 260 (1.37), 261 (1.36), 261 (1.85), 300 (1.31), 313 (1.60), 341 (1.32), 358 (1.39), 594 (1.11), 596 (1.13), 620 (1.14), 620 (1.17), 621 (1.17), 622 (1.14). At q = (1/4, 1/4, 0), which stands for 50.0% of the zone: 92 (2.87), 92 (3.15), 118 (1.92), 126 (2.10), 197 (1.34), 200 (1.29), 248 (1.57), 253 (1.31), 260 (1.81), 260 (1.51), 275 (1.80), 295 (1.71), 308 (1.18), 311 (1.35), 313 (1.21), 330 (1.40), 347 (1.34), 350 (1.32), 574 (1.16), 579 (1.20), 630 (1.13), 632 (1.13), 647 (1.22), 648 (1.22). Here q is in the reciprocal axes of the conventional cell.", "In DFT the crystal is stable at the wavevectors that were calculated, near the volume that zero-point motion gives it, and hasn't been tested elsewhere. The electrons are smeared by 0.25 eV, which can hide an instability that comes from states near the Fermi level. The crystal is stable throughout the zone in the learned potentials PET-OMAD, PET-MAD and PET-OMat, on structures that the potentials relaxed and DFT didn't. Left out are defects, melting and other changes of phase, and any anharmonicity beyond the modes' shift with strain."], "on_the_method": {"caveats": ["The modes and the stiffness are kept as at 0 K, so a real crystal's coefficient usually rises further when hot. At 100 K these wavevectors give 4.0, which may be far off, since they stand poorly for the lowest modes.", "For the middle third (280 cm⁻¹, 92% on Ti) those are 1.50 and 2.7, and for the highest (549 cm⁻¹, 71% on C) 1.22 and 1.5. In our test, a finer set of wavevectors typically moved such a parameter by under 0.1, but by up to 0.4, and a frequency by up to 6%."]}}, "run_times": {"this_calculation": ["The learned potential PET-OMAD, relaxation, and quasi-harmonic phonons in supercells (8-atom unit cell): 57 s on 4 vCPUs (AMD EPYC).", "The learned potential PET-MAD, relaxation, and quasi-harmonic phonons in supercells (8-atom unit cell): 66 s on 4 vCPUs (AMD EPYC).", "The learned potential PET-OMat, relaxation, and quasi-harmonic phonons in supercells (8-atom unit cell): 56 s on 4 vCPUs (AMD EPYC).", "r²SCAN single point, 10 runs (8 atoms, 1,024 k-points): 16 to 18 s each on 4 vCPUs (AMD EPYC), summing to 2.8 min.", "r²SCAN single point, 16 runs (32 atoms, 64 k-points): 33 s to 3.0 min each on 16 vCPUs, summing to 21 min.", "Together these used 6.0 vCPU-hours."]}}